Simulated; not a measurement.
{"formula": "HfRhGe", "space_group": "P-62m", "property": "plasma frequency and Fermi velocity", "method": {"name": "r²SCAN", "program": "The DFT code and BoltzTraP2 26.3.1", "known_error": "In our tests on 28 metals, its plasma frequencies missed the measured ones by 13% in the median and were mostly too high, most of all in the magnets Fe and FeSn, at 1.7 and 2.6 times the measured."}, "notes": ["BoltzTraP2 interpolated the bands from 126 irreducible k-points. The sums over the Fermi surface are at 300 K, without spin–orbit coupling. The plasma frequency is Drude's, unscreened. All electrons are taken to have one mean free path λ, which isn't calculated. Correlations that make electrons heavier are left out.", "The remaining notes are on the crystal's structure and ground state.", "A real form can lie above another if it is made at high pressure or temperature. DFT can also misrank two forms, as r²SCAN puts rutile above anatase, and hcp Co above bcc."], "caution": "The crystal's structure or ground state is in some doubt; see the notes after the results.", "values": {"plasma_frequency_eV": 2.87, "rms_fermi_velocity_1e5_m_per_s": 3.04, "resistivity_times_mean_free_path_1e-16_ohm_m2": 19.4, "lowest_plasma_frequency_eV": 2.35, "highest_plasma_frequency_eV": 3.7, "resistivity_times_mean_free_path_along_best_axis_1e-16_ohm_m2": 13.4, "resistivity_times_mean_free_path_along_worst_axis_1e-16_ohm_m2": 25.0}, "structure": {"cell": {"a": 6.569, "c": 3.925}, "sites": [["Hf", "3f", 0.4261, 0, 0], ["Rh", "3g", 0.7522, 0, 0.5], ["Ge", "1a", 0, 0, 0], ["Ge", "2d", "1/3", "2/3", 0.5]], "relaxed_in": "r²SCAN", "starting_structure": "a calculated one from the Materials Project"}, "ground_state": {"method": "r²SCAN", "program": "dft", "energy_above_hull_meV_per_atom": 9, "magnetic_order": "none"}, "notes_on_the_results": {"notes": ["The plasma frequency is 2.35 eV in the ab plane and 3.70 along c, with a root mean square of 2.87.", "The resistivity times λ is 25.0 × 10⁻¹⁶ Ω m² in the ab plane and 13.4 along c, with a harmonic mean of 19.4.", "The remaining notes are on the crystal's structure and ground state.", "The crystal lies 9 meV per atom above another structure of this formula, one from the Materials Project in space group Pnma."]}, "run_times": {"this_property": ["r²SCAN single point with band energies, 2 runs (9 atoms, 360 k-points): 26 s (bands at 56 k-points) and 37 s (bands at 126 k-points) on 4 vCPUs (AMD EPYC).", "r²SCAN single point with band energies (9 atoms, 360 k-points, bands at 320 k-points): 17 s on 16 vCPUs (AMD EPYC).", "BoltzTraP2, band interpolation and Boltzmann transport, 2 runs (9 atoms): 3 s (5 bands, 56 irreducible k-points) and 3 s (6 bands, 126 irreducible k-points) on 4 vCPUs (Intel Xeon).", "Together these used 9.1 vCPU-minutes."]}}